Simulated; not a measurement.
{"step": "Al(CH3CH(CH2)CH3)(Cp)* → Al(CH3CH(CH2)CH3)* + (Cp)*", "abbreviations": {"CH3CH(CH2)CH3": "isobutyl, C4H9", "Cp": "cyclopentadienyl, C5H5"}, "face": "RhAl(110)", "about": "Part of a network of reactions for the thermal atomic layer deposition of RhAl on itself. The slab was cut from the crystal at rev-vdW-DF2's lattice (a = 2.990 Å), and is 6.4 Å thick, with its lowest 50% of atoms held and Al and Rh outermost. In rev-vdW-DF2 it had the lowest surface energy of 8 endings of 5 low-index faces that aren't polar, each in its smallest cell, at chemical potentials midway between those of the film's equilibria with its two neighbouring solids. In rev-vdW-DF2's tests of this slab with Cl, CO and an adatom, a finer k-mesh than the energies' moved an energy of adsorption by up to 0.04 eV (2.3%), a wider cell (where the site was the same) by 0.009 eV (0.5%), and more held layers by 0.06 eV (3.7%), where the percentages are of those energies' mean size.", "method": "Plane-wave PAW DFT in our DFT code. rev-vdW-DF2 made the structures and vibrations, from starts that learned potentials proposed, and r²SCAN+rVV10, optB88-vdW and RPBE are single points on those structures. optB88-vdW is close kin to rev-vdW-DF2, so their agreement shows little, and RPBE has no dispersion, so it binds large fragments too weakly. A star marks what is adsorbed. Each fragment is alone in its cell on a clean face, where a film that grows is crowded and rough. Energies are electronic, with no zero-point energy unless they say so. The slab is Al56Rh56, with its lowest 56 atoms held, in a cell of 1.77 nm² by 25 Å, with a dipole correction. Its k-mesh is 2×2 shifted for structures and 2×2 shifted for energies, which are extrapolated from a Gaussian smearing of 0.2 eV. Each energy had a search for lower electronic states. rev-vdW-DF2's also tested for a magnet, and the other methods have spin only where it found one. Wavenumbers are with the slab held still, so by the reduced mass the stretch of a bond to one of its atoms is too low, by up to about half where that atom is much the lighter. Reactants and products are each at their lowest found, and apart, from runs that aren't among those timed here. Atoms count as bonded within 1.22 times the sum of their covalent radii plus 0.1 Å, and hollows of different stacking aren't told apart.", "search": "The learned potential PET-MAD began 32 scans, and refined the lowest, which it also tried at 24 other places. Another learned potential climbed from 32 copies of the lowest tops. DFT tried 1 of the lowest paths, and a lower one may exist. Moves between sites and conformers are taken to be faster than the step. One calculator jumped between all these structures, which is the likely cause of any warning on its trajectory's energy.", "known_errors": ["Against 15 barriers of small molecules on Ru, Rh, Ir and NiAl, derived from measurements (three are those of functionals that match molecular beams, one of them RPBE), the mean absolute error was 0.41 eV (46% of the mean size) in rev-vdW-DF2, 0.50 (55%) in r²SCAN+rVV10, 0.35 (39%) in optB88-vdW and 0.16 (18%) in RPBE. On average rev-vdW-DF2 put the 7 from the gas 0.56 eV (77%) too low, the 5 splittings on the surface 0.29 eV (31%) too low and the 3 recombinations 0.28 eV (22%) too high. In rev-vdW-DF2, 29 differences between them of over 0.2 eV (0.87 on average) were 58% off, and 86% had the right sign. So rev-vdW-DF2 missed our pass mark (0.2 eV and 25%, with differences under 50% off and 85% right in sign). RPBE met it. Trends between faces are barely tested. No measured case had a halogen, a precursor or a large ligand, or was on Mo or a silicide.", "In all 26 whole reactions that were checked against tabulated enthalpies (of metal halides, carbonyls and RuO₄), all four methods put the way from the gaseous precursor to the film too far uphill, by a mean 1.6 to 1.9 eV a molecule (47% to 57% of the mean size). Their spread doesn't show this error, and how it's shared among the steps is unknown.", "A random 162 steps were searched again on PET-MAD alone, about three times as hard and from another seed. In rev-vdW-DF2 its top was over 0.1 eV lower (about 14% of a typical barrier) in 24, and that much higher in 11. Only 10 of the lower ones were converged saddles that lead to the products, and those were at most 0.5 eV lower.", "As a test of the program alone, VASP made r²SCAN+rVV10 single points on the same structures for 1099 steps of smaller fragments without spin. Its barriers differed from our DFT code's by a mean 0.004 eV (0.6% of their mean size), and by at most 0.03."], "outcome": "The top is a saddle that was converged on DFT's forces, with a negative curvature along its mode. DFT relaxations from its two sides gave the structures before and after it. Those could stop at 0.05 eV/Å, so either may be a shelf and no true minimum.", "top_above_the_reactants_eV": {"rev-vdW-DF2": 0.26, "r²SCAN+rVV10": 0.33, "optB88-vdW": 0.2, "RPBE": 0.16, "range": "0.17 eV, 72% of their mean size (0.13 eV without RPBE)"}, "reaction_energy_eV": {"rev-vdW-DF2": -0.03, "r²SCAN+rVV10": 0.07, "optB88-vdW": -0.1, "RPBE": -0.28, "range": "0.35 eV, 292% of their mean size (0.17 eV without RPBE)", "signs": "differ"}, "rates": {"about": "By transition-state theory, at kT/h over the highest in free energy of the top and the two sides, with no tunnelling, diffusion or count of equivalent paths. Where two fragments meet, a constant is per site, and is to be multiplied by both coverages. The adsorbate's atoms vibrate harmonically on a rigid slab, with imaginary modes and those under 50 cm⁻¹ raised to that, which understates the entropy of what is loosely bound.", "°C": [200, 300, 400], "forward": {"rev-vdW-DF2_zero_point_change_to_the_top_eV": -0.01, "rev-vdW-DF2_prefactor_over_the_top_at_300_°C_per_s": "2.1e+13", "log10_rate_constant_per_s": {"rev-vdW-DF2": [10.7, 11.2, 11.5], "r²SCAN+rVV10": [9.9, 10.5, 11.0], "optB88-vdW": [11.3, 11.7, 12.0], "RPBE": [11.7, 12.0, 12.3], "range": [1.8, 1.5, 1.3], "range_without_RPBE": [1.4, 1.2, 1.0]}}, "backward": {"rev-vdW-DF2_zero_point_change_to_the_top_eV": -0.01, "rev-vdW-DF2_prefactor_over_the_top_at_300_°C_per_s": "1.1e+12", "log10_rate_constant_per_s": {"rev-vdW-DF2": [9.1, 9.6, 10.0], "r²SCAN+rVV10": [9.3, 9.8, 10.1], "optB88-vdW": [9.0, 9.5, 9.9], "RPBE": [7.5, 8.3, 8.8], "range": [1.8, 1.5, 1.3], "range_without_RPBE": [0.3, 0.3, 0.2]}}}, "in_rev-vdW-DF2": {"apart": {"Al(CH3CH(CH2)CH3)(Cp)*": "Al to 2 Al and 2 Rh; C to 1 Rh (×4); C to 1 Al", "Al(CH3CH(CH2)CH3)*": "Al to 2 Al and 2 Rh", "(Cp)*": "C to 1 Rh (×3)"}, "along_the_path": {"before": {"eV_against_the_top_on_the_structures_mesh": -0.26, "parting_Al1–C21_Å": 2.31, "bonded": "Al to 2 Al and 2 Rh; C to 1 Rh (×4); C to 1 Al"}, "top": {"eV_against_the_top_on_the_structures_mesh": 0.0, "parting_Al1–C21_Å": 2.9, "bonded": "Al to 2 Al and 2 Rh; C to 1 Rh (×3)"}, "after": {"eV_against_the_top_on_the_structures_mesh": -0.12, "parting_Al1–C21_Å": 3.18, "bonded": "Al to 2 Al and 2 Rh; C to 1 Al and 1 Rh; C to 1 Rh (×2)"}}, "at_the_top": {"bonds_to_the_slab_Å": {"Al1–Rh(s)": [2.46, 2.47], "Al1–Al(s)": [2.84, 2.84], "C15–Rh(s)": [2.32], "C17–Rh(s)": [2.28], "C23–Rh(s)": [2.35]}, "own_bonds_Å": {"Al1–C2": 1.99, "C2–C5": 1.54, "C5–C7": 1.53, "C5–C11": 1.53, "C15–C17": 1.48, "C17–C19": 1.43, "C19–C21": 1.41, "C15–C23": 1.44, "C21–C23": 1.46}, "bader_charge_e": 0.54, "bader_charges_e": {"Al1": 1.78, "C2": -0.68, "C5": 0.09, "C7": 0.02, "C11": 0.02, "C15": -0.19, "C17": -0.13, "C19": -0.07, "C21": -0.25, "C23": -0.1}, "work_function_eV": {"clean": 5.02, "with_it": 4.47}, "d_band_centre_of_the_bonded_atoms_when_clean_eV": -1.62, "largest_move_of_a_slab_atom_Å": 0.14, "wavenumbers_cm-1": "101i 32 41 63 94 99 110 119 142 154 180 228 250 262 273 293 348 367 484 561 576 585 631 686 749 772 780 790 806 866 872 901 940 946 946 963 994 1006 1020 1035 1045 1156 1164 1178 1224 1279 1291 1300 1315 1346 1357 1363 1384 1388 1427 1436 1447 1454 2877 2899 2906 2917 2933 2974 2979 2998 3000 3056 3084 3097 3113 3123", "structure_Å": "Al1 0.00 0.00 1.84; C2 -0.45 0.41 3.73; H3 -1.47 0.84 3.67; H4 -0.57 -0.54 4.27; C5 0.47 1.36 4.52; H6 0.10 1.41 5.56; C7 0.44 2.78 3.95; H8 1.04 3.47 4.55; H9 0.84 2.80 2.92; H10 -0.59 3.17 3.90; C11 1.91 0.84 4.56; H12 2.35 0.83 3.54; H13 1.96 -0.19 4.96; H14 2.55 1.48 5.19; C15 2.46 -4.43 1.99; H16 2.67 -5.47 2.28; C17 3.50 -3.39 2.07; H18 4.51 -3.62 2.42; C19 2.83 -2.18 2.46; H20 3.34 -1.26 2.75; C21 1.44 -2.41 2.56; H22 0.77 -1.81 3.16; C23 1.19 -3.81 2.24; H24 0.31 -4.35 2.59; Al(s) -1.19 1.71 -0.09; Al(s) 1.29 -1.79 0.06; Rh(s) 1.27 0.79 -0.13; Rh(s) -1.14 -0.91 -0.14; Rh(s) 1.34 -4.38 -0.04; Rh(s) 3.73 -2.67 -0.08"}}, "notes": ["Whatever has over nine atoms other than H is in a wider cell than the rest. Each energy is taken against its own cell's clean slab."], "doubts": ["Some of these results are doubtful; see the notes after them."], "notes_on_the_results": {"doubts": ["Al(CH3CH(CH2)CH3)(Cp)* has a ring that lies on the slab, and holds its Al by only one carbon, so it's well on the way to splitting."]}, "run_times": ["a search for a fragment's poses with the learned potential PET-MAD (136 atoms): 2,752 s on 16 vCPUs (Intel Xeon).", "a search for a step's saddles with the learned potential PET-MAD (136 atoms): 1,104 s on 16 vCPUs (Intel Xeon).", "rev-vdW-DF2 search for a saddle and its ends in our DFT code, with the learned potential PET-MAD choosing the steps, 2 runs (136 atoms): 880 to 1,067 s each on 16 vCPUs (AMD EPYC, Intel Xeon).", "rev-vdW-DF2 relaxation of a slab in our DFT code (112 atoms): 67 s on 16 vCPUs (AMD EPYC).", "rev-vdW-DF2 single point on a slab in our DFT code, with a search for lower electronic states, 3 runs (112 to 136 atoms): 44 to 2,516 s each on 16 vCPUs (AMD EPYC, Intel Xeon).", "r²SCAN+rVV10 single point on a slab in our DFT code, with a search for lower electronic states, 2 runs (112 to 136 atoms): 207 to 303 s each on 16 vCPUs (AMD EPYC).", "optB88-vdW single point on a slab in our DFT code, with a search for lower electronic states, 2 runs (112 to 136 atoms): 56 to 58 s each on 16 vCPUs (AMD EPYC).", "RPBE single point on a slab in our DFT code, with a search for lower electronic states, 2 runs (112 to 136 atoms): 44 to 45 s each on 16 vCPUs (AMD EPYC).", "searches for saddles and their ends with a learned potential, and not DFT (136 atoms): 24 s on one shared H100.", "rev-vdW-DF2 force constants of an adsorbate by finite differences in our DFT code, 4 runs (136 atoms): 863 to 2,752 s each on 16 vCPUs (AMD EPYC, Intel Xeon)."]}